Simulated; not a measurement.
{"formula": "La6GaSb2", "space_group": "P-62m", "property": "Bader charges", "method": {"name": "r²SCAN+rVV10, with Bader's analysis of the density", "program": "our DFT code", "known_error": "In our tests on over 100 crystals, our DFT code's and VASP's mean charges of an element differed by 0.01 e in the median, and by about 0.3 e at most, in perchlorates, where our DFT code's match a calculation with all the electrons."}, "notes": ["Sites are numbered by element in the order of the structure's list, and are given only where an element's atoms differ by 0.05 e or more.", "A Bader charge is not an oxidation state: in a salt it's usually smaller, and in an alloy it also counts how the atoms share the space.", "Our own script averages the atoms' charges, and gives any maximum of the density on a bond between two like atoms of a non-metal or metalloid to those atoms.", "Electrons between the atoms, as in an electride, count as an atom's unless the density has a maximum there.", "The values leave out spin–orbit coupling.", "The remaining notes are on the crystal's structure and ground state.", "r²SCAN+rVV10 can give a metal moments that are too large, or that the real one lacks, and can choose the wrong order."], "structure": {"cell": {"a": 8.661, "c": 4.552}, "sites": [["La", "3f", 0.4118, 0, 0], ["La", "3g", 0.7544, 0, 0.5], ["Ga", "1a", 0, 0, 0], ["Sb", "2d", "1/3", "2/3", 0.5]], "relaxed_in": "r²SCAN+rVV10", "starting_structure": "a calculated one from the Alexandria database"}, "values": {"mean_charges_e": {"La": 0.93, "Ga": -1.9, "Sb": -1.86}, "charges_of_unlike_sites_e": {"La1": 1.0, "La2": 0.87}, "mean_basin_volumes_Å3": {"La": 29.5, "Ga": 33.5, "Sb": 42.6}}, "ground_state": {"method": "r²SCAN+rVV10", "program": "our DFT code", "energy_above_hull_meV_per_atom": 1, "magnetic_order": "ferromagnetic"}, "run_times": {"this_property": ["Our DFT code, r²SCAN+rVV10 single point with Bader charges, 2 runs (9 atoms, 396 k-points, spin-polarised): 48 s to 2.5 min each on 16 vCPUs (AMD EPYC)."]}}